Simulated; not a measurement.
{"formula": "NaFeO2", "space_group": "R-3m", "property": "magnetocrystalline anisotropy and orbital moments", "method": {"name": "r²SCAN with spin–orbit coupling, in the projected form, by second variation", "program": "dft", "known_error": "On insulators with first-row d³ or high-spin d⁵ ions in our tests, it missed the measured anisotropy by up to 0.35 meV per magnetic atom. On eight of those in the DFT code, second variation missed by up to 0.13 meV, which was half of that crystal's measured value, and gave the wrong sign for one with a tiny anisotropy. r²SCAN has no unique form for spins that can tilt. On 60 random magnets with small cells, in the DFT code but with older PAW data and coarser k-meshes, the spin–orbit part in its multicollinear form, which we trust less, differed from the projected form's by a median of 21%, and had the other sign for 6. In the projected form, second variation came within 10% of self-consistent runs for 56 of the 58 of those that had both."}, "notes": ["These values belong to the calculated collinear order, which may well not be the real one, and another order would have others.", "The anisotropy is for 0 K, and includes the dipolar energy. We haven't tested the orbital moments against measurements.", "The remaining notes are on the crystal's structure and ground state.", "In our tests on oxides, the gap in r²SCAN with a U missed measured ones by 0.5 eV on average, and was about as often too wide as too narrow.", "r²SCAN+U can choose the wrong magnetic order, or give one to a crystal that really has none."], "caution": "Some of these results are doubtful; see the notes after them.", "structure": {"cell": {"a": 3.029, "c": 16.04}, "sites": [["Na", "3a", 0, 0, 0], ["Fe", "3b", 0, 0, 0.5], ["O", "6c", 0, 0, 0.2344]], "relaxed_in": "r²SCAN+U (U = 2.5 eV on Fe)", "starting_structure": "a calculated one from the Materials Project"}, "values": {"anisotropy_constant_MJ_per_m3": -1.29, "anisotropy_energy_meV_per_magnetic_atom": -0.34, "easy_plane_at_right_angles_to": "c", "direction_is_clear_of_the_known_error": false, "orbital_moments_μB": {"spins along c": {"Fe": 0.016, "O": 0.002}, "spins along a": {"Fe": 0.016, "O": 0.002}}}, "measured": ["The measured direction of the moments is along b, at 3.5 K, by neutron diffraction, on a powder (McQueen et al., arXiv:cond-mat/0703195, 2007).", "A measured direction is that of the real order, which may not be the calculated one, and can change with temperature."], "ground_state": {"method": "r²SCAN+U", "program": "dft", "energy_above_hull_meV_per_atom": 0, "magnetic_order": "antiferromagnetic"}, "notes_on_the_results": {"notes": ["In the calculated order, spins are parallel out to 5.25 Å, and opposed in all of the Fe–Fe pairs at 5.63 Å and in none at 6.06 Å. The real crystal's pattern can be another.", "Spin–orbit coupling is added to the collinear state by second variation. In r²SCAN the spin moments within atomic spheres are Fe ±3.96, O ±0.36 μB. This calculation leaves out the U, so its moments and gap differ from the ground state's. The magnetic atoms are taken to be those of Fe. Without spin–orbit coupling, and on a rough k-mesh, the gap is about 1.0 eV.", "The spins come out lying in the plane at right angles to c. Along c they cost 0.343 meV per magnetic atom more, so K = −1.29 MJ/m³. In our tests on insulators semilocal functionals have missed by as much as this K, so which direction is easiest is in some doubt.", "In meV per magnetic atom, the energy along a less that along c is made of +0.014 from spin–orbit coupling in second variation and −0.357 from the dipolar fields between the atoms (without a sample's shape). Half the change in each element's spin–orbit energy is Na +0.000, Fe +0.006, O +0.005. That splits what two elements cause together equally between them, and would add up to the first part if second order were exact.", "Orbital moments are means over a site's atoms, projected on orthogonalised (Löwdin) atomic orbitals, in second variation, and positive where parallel to the atom's spin.", "The dipolar part is summed over the spin density of the run without spin–orbit coupling. It leaves out each atom's field on itself, taking an atom to be all the points that lie nearest to it. With touching spheres as the atoms, it would be −0.351 meV per magnetic atom, in place of −0.357.", "In its projected form, r²SCAN sees the spin density only along the direction that is being tested, so a tilt of the spins away from that direction has no exchange field.", "The finest k-mesh has 968 points, with a smearing of 0.05 eV. The directions are compared by their free energies at that smearing. The PAW data and the cutoff, of 594 eV, are the defaults of the DFT code."]}, "run_times": {"this_property": ["r²SCAN single point (8 atoms, 121 k-points, spin-polarised): 6 s on 4 vCPUs (Intel Xeon).", "NumPy and SciPy, dipolar sum over the spin density: 2 s on 4 vCPUs (Intel Xeon).", "r²SCAN single point with force-theorem magnetic anisotropy, continued from the converged state, 2 runs (8 atoms, 121 k-points, spin-polarised): 17 s and 48 s (968-point k-mesh for the non-self-consistent bands) on 4 vCPUs (Intel Xeon).", "Together these used 4.9 vCPU-minutes."]}}